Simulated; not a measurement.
{"formula": "Mg3Au3Al2", "space_group": "P6_3/mcm", "property": "orbital make-up of the electronic states", "method": {"name": "r²SCAN, with Löwdin's projections of the states", "program": "our DFT code", "known_error": "In our tests on 61 crystals, our DFT code and VASP agreed within 0.05 eV on a centre and 1 point on a share nine times in ten, but another choice of orbitals often changes a share by 10 to 60% of itself, and typically moves a centre by 0.1 eV, or by 0.3 for an early metal's d and 0.7 for a metal's p."}, "notes": ["Our DFT code projects the states on free atoms' orbitals, made orthogonal by Löwdin's method, and our own script averages over energy, so counts and shares are approximate.", "A shell's centre is the mean energy of the middle 80% of its filled states, over all its element's atoms, and its marks are the means around their 10% and 90% points. Its count includes its share of the bonds, so a formally empty shell has one too.", "Energies are from the Fermi level, and states are counted down to −12 eV, or −17 for Al 3p. A shell may have gaps between its marks, so its centre is a mean and needn't be a level. Weight in a distant band can pull a mark far out, and the centre too.", "Densities of states are of both spins, and are converged to about 5%, except beside narrow peaks and in dips. Those at the Fermi level are averaged over about 0.1 eV, so beside a steep edge they take in its tail.", "These states are calculated without spin–orbit coupling, which would split Au 5d."], "caution": "Some of these results are doubtful; see the notes after them.", "values": {"filled_shells": {"Au 5d": {"electrons_per_atom": 9.7, "centre_eV": -5.57, "lower_mark_eV": -6.6, "upper_mark_eV": -4.3}, "Al 3p": {"electrons_per_atom": 2.8, "centre_eV": -4.17, "lower_mark_eV": -8.0, "upper_mark_eV": -0.7}}, "states_at_the_fermi_level_per_eV_per_atom": 0.3, "mean_states_per_eV_per_atom_in_ranges_from_the_fermi_level": {"−1.5 to 0 eV": 0.3, "−0.3 to 0 eV": 0.35, "0 to 0.3 eV": 0.29, "0 to 1.5 eV": 0.25}, "shares_at_the_fermi_level_percent": {"Al 3p": 30, "Au 5d": 7, "the rest": 62}, "states_at_the_fermi_level_per_eV_per_atom_of_its_element": {"Au 5d": 0.059, "Al 3p": 0.37}}, "structure": {"cell": {"a": 7.859, "c": 5.325}, "sites": [["Mg", "6g", 0.2495, 0, 0.25], ["Au", "6g", 0.6033, 0, 0.25], ["Al", "4d", "1/3", "2/3", 0]], "relaxed_in": "r²SCAN", "starting_structure": "a calculated one from the Alexandria database"}, "ground_state": {"method": "r²SCAN", "program": "our DFT code", "energy_above_hull_meV_per_atom": 29, "magnetic_order": "none"}, "notes_on_the_results": {"notes": ["Within 1.5 eV of the Fermi level the density of states, per eV and atom and averaged over about 0.1 eV, is highest (0.38) at −0.10 eV. Within 1.5 eV of the Fermi level it is lowest (0.17) at +0.55 eV.", "The rest of the states lies in shells that aren't named, such as most elements' outer s, or in no orbital, as between the atoms. At the Fermi level it is so large that the named shells are a poor description. Most metals' empty p shells aren't projected on, so their neighbours' counts and shares take in part of that weight."]}, "run_times": {"this_property": ["Our DFT code, r²SCAN single point with density of states (16 atoms, 175 k-points, 1,300-point k-mesh for the density of states): 13 s on 16 vCPUs (AMD EPYC)."]}}